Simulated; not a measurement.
{"formula": "CoNi", "space_group": "Pnma", "property": "magnetocrystalline anisotropy and orbital moments", "method": {"name": "r²SCAN with spin–orbit coupling, in the projected form, by second variation, summed by tetrahedra, without the spins' canting", "program": "dft", "known_error": "On 20 ferromagnetic metals in our tests, given their measured structures and orders, it had the measured easy direction for 16 and the anisotropy constant within a factor of two for 10, but another order can reverse its sign. r²SCAN has no unique form for spins that can tilt. On 60 random magnets with small cells, in the DFT code but with smearing, older PAW data and coarser k-meshes, the spin–orbit part in its multicollinear form, which we trust less, differed from the projected form's by a median of 21%, and had the other sign for 6."}, "notes": ["The anisotropy field is 2K/M, the magnetic hardness is √(K/μ₀M²), and the bound on the energy product is for a coercivity as large as that field.", "The anisotropy is for 0 K, and includes the dipolar energy. We haven't tested the orbital moments against measurements.", "The remaining notes are on the crystal's structure and ground state.", "r²SCAN puts the magnetic metals Cr, Fe and Co too low in energy beside many of their compounds, so one that has been made can seem unstable, most of all where that element is among its competing phases.", "r²SCAN can give a metal moments that are too large, or that the real one lacks, and can choose the wrong order."], "values": {"anisotropy_constant_MJ_per_m3": 0.19, "anisotropy_energy_meV_per_magnetic_atom": 0.013, "easy_axis": "b", "hard_axis": "c", "direction_is_clear_of_the_k_point_error": true, "anisotropy_field_T": 0.35, "magnetic_hardness_parameter": 0.35, "bound_on_the_energy_product_kJ_per_m3": 293, "spin_magnetisation_T": 1.41, "orbital_moments_μB": {"spins along b": {"Co": 0.074, "Ni": 0.044}, "spins along a": {"Co": 0.075, "Ni": 0.043}}}, "measured": ["Measured on Co0.5Ni0.5 (alloy, Fm-3m): magnetic anisotropy constant -0.0108 MJ/m³ (293 K, K1; composition in %).", "Measured on NiCo (Fm-3m): saturation moment per atom 1.2 μB (extrapolated to 0 K and infinite field, magnetic induction).", "Measured on Co0.5Ni0.5 (alloy, Fm-3m): saturation moment per atom 1.14 μB.", "Measured on CoNi (alloy, Fm-3m): saturation moment per atom 1.235 μB (magnetic induction)."], "structure": {"cell": {"a": 4.211, "b": 4.005, "c": 5.031}, "sites": [["Co", "4c", 0.0719, 0.25, 0.1241], ["Ni", "4c", 0.0726, 0.25, 0.625]], "relaxed_in": "r²SCAN", "starting_structure": "a calculated one from the Alexandria database"}, "ground_state": {"method": "r²SCAN", "program": "dft", "energy_above_hull_meV_per_atom": 7, "magnetic_order": "ferromagnetic"}, "notes_on_the_results": {"notes": ["Spin–orbit coupling is added to the collinear state by second variation. In r²SCAN the spin moments within atomic spheres are Co 2.01, Ni 0.77 μB. The magnetic atoms are taken to be those of Co and Ni.", "The easiest direction is b. Spins along a cost 0.0129 meV per magnetic atom more, and along c, the hardest, 0.0175. The barrier between the first two is K = 0.194 MJ/m³, to within about 0.030 from the k-points and how they are summed.", "In meV per magnetic atom, the energy along a less that along b is made of +0.0141 from spin–orbit coupling in second variation with smearing, −0.0010 from removing the smearing and −0.0002 from the dipolar fields between the atoms (without a sample's shape). Half the change in each element's spin–orbit energy is Co −0.0118, Ni +0.0252. That splits what two elements cause together equally between them, and would add up to the first part if second order were exact.", "Orbital moments are means over a site's atoms, projected on orthogonalised (Löwdin) atomic orbitals, in second variation, and positive where parallel to the atom's spin.", "The dipolar part is summed over the spin density of the run without spin–orbit coupling. It leaves out each atom's field on itself, taking an atom to be all the points that lie nearest to it.", "In its projected form, r²SCAN sees the spin density only along the direction that is being tested, so a tilt of the spins away from that direction has no exchange field. Symmetry lets the spins cant when they lie along some of these directions. The projected form leaves out the energy of that canting, which can exceed the whole anisotropy, and reverse its sign.", "The finest k-mesh has 4,000 points. The directions' energies are summed on it by tetrahedra, which have no smearing but converge more slowly with the k-mesh. The density, the spin and orbital moments and the elements' shares have a Gaussian smearing of 0.1 eV. The PAW data and the cutoff, of 561 eV, are the defaults of the DFT code.", "The remaining notes are on the crystal's structure and ground state.", "The crystal lies 7 meV per atom above another structure of this formula, one from our own calculations in space group Pmma."]}, "run_times": {"this_property": ["r²SCAN single point (8 atoms, 500 k-points, spin-polarised): 54 s on 4 vCPUs (Intel Xeon).", "NumPy and SciPy, dipolar sum over the spin density: 7 s on 4 vCPUs (Intel Xeon).", "r²SCAN single point with force-theorem magnetic anisotropy, continued from the converged state (8 atoms, 500 k-points, 4,000-point k-mesh for the non-self-consistent bands, spin-polarised): 14 min on 4 vCPUs (Intel Xeon).", "Together these used 59 vCPU-minutes."]}}